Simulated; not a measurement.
{"formula": "InSbTe2", "space_group": "R3m", "property": "plasma frequency and Fermi velocity", "method": {"name": "r²SCAN+rVV10", "program": "The DFT code and BoltzTraP2 26.3.1", "known_error": "In our tests on 28 metals, its plasma frequencies missed the measured ones by 13% in the median and were mostly too high, most of all in the magnets Fe and FeSn, at 1.7 and 2.6 times the measured."}, "notes": ["BoltzTraP2 interpolated the bands from 1248 irreducible k-points. The sums over the Fermi surface are at 300 K, without spin–orbit coupling. The plasma frequency is Drude's, unscreened. All electrons are taken to have one mean free path λ, which isn't calculated. Correlations that make electrons heavier are left out."], "caution": "Some of these results are doubtful; see the notes after them.", "values": {"plasma_frequency_eV": 0.85, "rms_fermi_velocity_1e5_m_per_s": 4.37, "resistivity_times_mean_free_path_1e-16_ohm_m2": 326, "lowest_plasma_frequency_eV": 0.84, "highest_plasma_frequency_eV": 0.86, "resistivity_times_mean_free_path_along_best_axis_1e-16_ohm_m2": 277, "resistivity_times_mean_free_path_along_worst_axis_1e-16_ohm_m2": 357}, "structure": {"cell": {"a": 4.329, "c": 24.197}, "sites": [["In", "3a", 0, 0, 0], ["Sb", "3a", 0, 0, 0.1735], ["Te", "3a", 0, 0, 0.5848], ["Te", "3a", 0, 0, 0.7681]], "relaxed_in": "r²SCAN+rVV10", "starting_structure": "a calculated one from the Alexandria database"}, "ground_state": {"method": "r²SCAN+rVV10", "program": "dft", "energy_above_hull_meV_per_atom": 135, "magnetic_order": "none"}, "notes_on_the_results": {"notes": ["The plasma frequency is 0.84 eV in the ab plane and 0.86 along c, with a root mean square of 0.85.", "The resistivity times λ is 357 × 10⁻¹⁶ Ω m² in the ab plane and 277 along c, with a harmonic mean of 326.", "In this method it has few carriers, whose number rests on a slight overlap of the bands, so these figures are only rough.", "The remaining notes are on the crystal's structure and ground state.", "Another structure of this formula, one built by analogy with a form of TlSbTe₂, in space group R-3m, lies 47 meV per atom below the crystal."]}, "run_times": {"this_property": ["r²SCAN+rVV10 single point with band energies, 2 runs (4 atoms, 392 k-points): 14 s (bands at 66 k-points) and 19 s (bands at 169 k-points) on 4 vCPUs (AMD EPYC).", "r²SCAN+rVV10 single point with band energies, 5 runs (4 atoms, 392 k-points): from 10 s (bands at 320 k-points) to 18 s (bands at 1,248 k-points) on 16 vCPUs (AMD EPYC), summing to 62 s.", "BoltzTraP2, band interpolation and Boltzmann transport, 4 runs (4 atoms, 2 bands): from 3 s (66 irreducible k-points) to 9 s (1,248 irreducible k-points) on 4 vCPUs (Intel Xeon), summing to 19 s.", "Together these used 20 vCPU-minutes."]}}